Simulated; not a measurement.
{"formula": "Cd2CoNpO6", "space_group": "P2_1/c", "property": "effective masses", "method": {"name": "r²SCAN+U without spin–orbit coupling or phonons, as the bare bands' conductivity masses, averaged over each edge's carriers at 300 K", "program": "The DFT code and BoltzTraP2 26.3.1", "known_error": "We have no test on magnets or on bands as narrow as its electrons', whose masses depend strongly on the functional and the U, and whose real carriers often hop as small polarons."}, "notes": ["A carrier's mass is the harmonic mean over directions.", "The distance to the next band is the least at one k-point, among the states within 0.1 eV of the edge.", "A density-of-states mass is that of one band with both spins which would hold as many carriers.", "The moments are held in their order, which a real crystal may have lost at 300 K. Another order, even of nearly the same energy, can halve or double a heavy mass.", "These masses can depend strongly on the U, and with the same U two codes differed by a quarter in one of our tests. Real carriers in such a crystal may hop as small polarons, which are left out.", "In reality an actinide's 5f bands are much changed by spin–orbit coupling and by correlation, which are left out, so the figures for any edge that is made of them are only a rough guide.", "The remaining notes are on the crystal's structure and ground state.", "A partly filled 5f shell has several states in r²SCAN, and a calculation can end in one that is up to 0.1 eV per atom above the lowest, with another gap and another ranking of the magnetic orders.", "The ground state's moments on neptunium are the spins alone, without the orbital moments that spin–orbit coupling brings. The real moments on neptunium, and their order, may be quite different, or they may vanish.", "r²SCAN puts the filled 5f levels of neptunium too high and the empty ones too low, so the real gap may be much wider than r²SCAN's, as it was by 1.5 to 2 eV in our tests of three dioxides.", "With spin–orbit coupling a gap in r²SCAN+U is usually too narrow, so it needn't be nearer the real one than the gap without.", "r²SCAN+U can choose the wrong magnetic order, or give one to a crystal that really has none."], "structure": {"cell": {"a": 5.452, "b": 5.641, "c": 9.696, "beta": 124.25}, "sites": [["Cd", "4e", 0.2602, 0.0507, 0.7484], ["Co", "2a", 0, 0, 0], ["Np", "2d", 0.5, 0, 0.5], ["O", "4e", 0.139, 0.0544, 0.2509], ["O", "4e", 0.2475, 0.6942, 0.0568], ["O", "4e", 0.377, 0.1972, 0.0645]], "relaxed_in": "r²SCAN+U (U = 2.3 eV on Co)", "starting_structure": "a calculated one from the Alexandria database"}, "values": {"electron_mass_mₑ": 7.9, "electron_masses_by_direction_mₑ": {"at 20° from a": 5.2, "at 20° from the normal to the ab plane": 7.9, "along b": 16}, "electron_density_of_states_mass_mₑ": 5.2, "effective_density_of_conduction_states_at_300_K_per_cm3": 3e+20, "conduction_bottom_at": "Γ", "distance_to_the_next_conduction_band_of_its_spin_eV": 0.0, "distance_to_the_conduction_bottom_of_the_other_spin_eV": 0.17, "hole_mass_mₑ": 2.7, "hole_masses_by_direction_mₑ": {"at 6° from the normal to the ab plane": 2.0, "at 6° from a": 2.9, "along b": 3.6}, "hole_density_of_states_mass_mₑ": 1.6, "effective_density_of_valence_states_at_300_K_per_cm3": 5.2e+19, "valence_top_at": "Γ", "distance_to_the_next_valence_band_of_its_spin_eV": 0.22, "distance_to_the_valence_top_of_the_other_spin_eV": 0.2}, "ground_state": {"method": "r²SCAN+U", "program": "dft", "energy_above_hull_meV_per_atom": 7, "magnetic_order": "ferromagnetic"}, "run_times": {"this_property": ["r²SCAN+U single point with band energies, 5 runs (20 atoms, 200 k-points, spin-polarised): from 76 s (bands at 67 k-points) to 4.8 min (bands at 320 k-points) on 16 vCPUs (Intel Xeon), summing to 13 min.", "BoltzTraP2, band interpolation and Boltzmann transport (20 atoms, 24 bands, 409 irreducible k-points): 9 s on 4 vCPUs (AMD EPYC).", "Together these used 3.4 vCPU-hours."]}}